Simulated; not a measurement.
{"formula": "Dy2FeC4", "space_group": "Ibam", "property": "Bader charges", "method": {"name": "r²SCAN, with Bader's analysis of the density", "program": "our DFT code", "known_error": "In our tests on ten compounds of lanthanides with 4f in the core, our DFT code's charge on the lanthanide was 0.03 to 0.08 e higher than VASP's, and no other element's differed by more."}, "notes": ["Sites are numbered by element in the order of the structure's list, and are given only where an element's atoms differ by 0.05 e or more.", "A Bader charge is not an oxidation state: in a salt it's usually smaller, and in an alloy it also counts how the atoms share the space.", "Our own script averages the atoms' charges, and gives any maximum of the density on a bond between two like atoms of a non-metal or metalloid to those atoms.", "Electrons between the atoms, as in an electride, count as an atom's unless the density has a maximum there.", "The remaining notes are on the crystal's structure and ground state.", "Dy is calculated as trivalent, with its 4f electrons held in the core, so their moment and levels are left out. Its PAW file is pslibrary's, regenerated with an added f projector that was set by agreement with VASP."], "caution": "The crystal's structure or ground state is in some doubt; see the notes after the results.", "structure": {"cell": {"a": 7.446, "b": 9.61, "c": 5.005}, "sites": [["Dy", "8j", 0.1577, 0.3557, 0], ["Fe", "4a", 0, 0, 0.25], ["C", "8j", 0.1628, 0.6284, 0], ["C", "8j", 0.1655, 0.0778, 0]], "relaxed_in": "r²SCAN", "starting_structure": "a calculated one from the Materials Project"}, "values": {"mean_charges_e": {"Dy": 1.82, "Fe": 0.62, "C": -1.06}, "charges_of_unlike_sites_e": {"C1": -1.18, "C2": -0.95}, "mean_basin_volumes_Å3": {"Dy": 14.7, "Fe": 11.3, "C": 12.2}}, "ground_state": {"method": "r²SCAN", "program": "our DFT code", "energy_above_hull_meV_per_atom": 0, "magnetic_order_without_4f_moments": "antiferromagnetic"}, "notes_on_the_results": {"notes": ["The remaining notes are on the crystal's structure and ground state.", "DFT often gives a metal weak moments, outside its 4f shells, that the real one lacks, so this one's may not be real."]}, "run_times": {"this_property": ["Our DFT code, r²SCAN single point with Bader charges (28 atoms, 288 k-points, spin-polarised): 76 s on 16 vCPUs (AMD EPYC)."]}}